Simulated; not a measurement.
{"material": "amorphous SiO₂/largely crystalline HfO₂ with an oxide layer of 50% B and 50% P", "family": "dipole layers between amorphous silica and largely crystalline hafnia", "design": {"dopant": "P", "codopant": "B", "share": 50}, "added_cations_1e14_per_cm2": {"B": 3.63, "P": 3.63}, "method": "Learned potentials made this structure. NEP89 quenched the two films, and PET-MAD relaxed them, and then, with every mass set to 25 u, melted the middle of the stack at 5000 K, held it at 3200 K for 4.5 ps, cooled it to 1400 K in 9 ps and then to 100 K, and relaxed it. r²SCAN at 500 eV (PAW, Γ point, dipole correction) then relaxed it for up to 12 steps, towards 0.12 eV/Å. Atoms tagged 0 stayed where the potentials put them, and those tagged 2 moved as one body. The undoped stacks' and crystalline oxides' values were calculated beforehand in the DFT code, with the same PAW files. A threshold shift is the vacuum step of a blank, which is the same stack with a layer of HfO₂, less this stack's. In trials with P alone, no chain of bonds joined the silica to the hafnia in 3 of 16 cells. The shift of such a cell is that of two separate faces with the oxide between them, and not of a bonded gate stack.", "check_against_measurements": "This method missed its check: for six elements, differences between mean shifts were 0.32 V off, where 0.25 was allowed and predicting no change gives 0.44. That supports a large change's direction, and not its size. The other quantities are unchecked. No measured shift was compared for B. No measured shift was compared for P.", "limits": "There is no silicon channel, gate metal or fixed charge, and the layer was put at the interface by hand. The potentials have no explicit long-range electrostatics. PET-MAD's energies favour large dipoles more than r²SCAN's do, so it probably exaggerates differences between layers. The slab's free faces can set its gap. The melt's height is fixed by an assumed volume for each oxide, which the added thickness mostly repeats.", "note": "This is one small glass. Its step scatters from glass to glass by 0.6 to 1.2 V, depending on the layer, so only the mean of many is a prediction. A state's shares are as the DFT code divides it among the atoms, and another division would give other shares.", "zero_of_the_shifts": "The blank only adds HfO₂ to HfO₂, which should shift nothing, yet its vacuum step lies 0.26 ± 0.05 V from that of the stack with no layer, for an unknown cause. So the zero of these shifts is unsure by about that much, and those from the blank were mostly more negative than the measured ones.", "threshold_shift_of_all_cells_V": {"mean": -0.343, "standard_error": 0.113, "cells": 126, "mean_from_the_stack_with_no_layer": -0.078}, "r2SCAN": {"vacuum_step_hafnia_less_silica_eV": -0.866, "slab_gap_eV": 4.158, "highest_filled_state_shares": {"O": 0.94, "Si": 0.0, "Hf": 0.06, "B": 0.0, "P": 0.0}, "lowest_empty_state_shares": {"O": 0.38, "Si": 0.0, "Hf": 0.62, "B": 0.0, "P": 0.0}, "threshold_shift_V": -0.237, "largest_force_left_eV_per_angstrom": 0.114, "dopants": {"B": {"effective_coordination_number": 3.41, "oxygen_bond_angstrom": 1.413, "share_of_its_oxygens_on_Si": 0.08, "share_of_its_oxygens_on_Hf": 0.5}, "P": {"effective_coordination_number": 3.93, "oxygen_bond_angstrom": 1.536, "share_of_its_oxygens_on_Si": 0.2, "share_of_its_oxygens_on_Hf": 0.53}}, "Si_O_Si_bridges": 46, "oxygens_on_one_Si": 4, "O_O_bonds": 0}, "structure_from_the_learned_potentials": {"cell_angstrom": [10.5, 10.5, 29.0], "elements": "O Si O Si O O Si Si O Si O Si O O O O Si O O O O Si Si O O O Si O O O O O Si O O O O Si O O O O Si O O Si Si Si O O O Si O O Si O O O O O O Si Si O O O O O Si Si Si Si O O O O O Hf O Hf O Hf O O O O Hf O O O Hf O O O Hf Hf O O O O O Hf O O O Hf O O O O O Hf Hf Hf Hf Hf Hf O O Hf O O O O Hf Hf O Hf O O Hf O Hf O O O O Hf Hf Hf O O O O O O O B O O B O P O O O O O B O P P O P O B O O", "tags": "110001111000001110101000011001101010100010010100000011001001111111111100121211121111221212211211111221221222122112122122212212122222111122121211111111111111111111111111", "positions_angstrom": [[1.807, 10.06, 12.542], [6.822, 1.12, 10.413], [5.775, 4.204, 5.269], [0.482, 7.724, 5.912], [7.397, 4.171, 7.279], [2.741, 3.623, 9.639], [4.996, 9.586, 11.002], [2.656, 8.718, 12.218], [6.308, 4.423, 12.754], [7.151, 4.893, 5.832], [1.87, 5.605, 8.148], [2.647, 4.184, 8.158], [4.549, 8.046, 6.17], [10.038, 4.964, 7.144], [6.743, 2.369, 9.352], [6.606, 5.833, 10.724], [6.277, 6.948, 9.604], [0.224, 9.252, 5.368], [7.732, 7.632, 9.325], [6.677, 8.81, 7.283], [5.749, 0.473, 11.455], [1.114, 0.074, 5.82], [10.056, 5.0, 5.512], [2.691, 8.866, 8.073], [0.391, 0.531, 7.189], [1.11, 4.485, 11.549], [2.467, 3.609, 11.217], [0.072, 7.45, 7.488], [1.223, 1.496, 5.039], [10.242, 5.858, 9.686], [0.025, 1.348, 11.898], [8.544, 4.627, 5.008], [2.606, 9.469, 9.547], [0.797, 4.043, 5.032], [2.437, 2.059, 11.665], [3.434, 2.932, 5.323], [6.973, 10.276, 9.51], [5.918, 7.465, 6.801], [4.088, 4.281, 7.422], [10.306, 6.548, 5.03], [2.235, 7.462, 13.146], [8.363, 1.619, 7.374], [0.286, 5.98, 8.168], [9.649, 3.372, 10.284], [2.669, 10.062, 5.874], [7.36, 5.499, 12.141], [9.507, 0.617, 7.996], [7.537, 9.067, 8.629], [5.611, 6.534, 8.093], [2.092, 7.518, 5.86], [8.942, 9.605, 8.101], [4.738, 3.371, 6.226], [8.007, 1.564, 11.416], [9.715, 1.032, 9.502], [7.131, 2.637, 7.763], [1.788, 3.089, 7.286], [8.932, 5.177, 11.902], [5.706, 2.26, 6.996], [6.842, 6.506, 5.864], [4.239, 6.022, 13.607], [1.564, 0.14, 9.992], [9.466, 1.87, 10.819], [4.731, 4.517, 13.127], [5.502, 8.154, 10.372], [3.785, 4.249, 11.864], [4.037, 10.156, 9.834], [0.452, 7.362, 16.049], [2.366, 8.286, 10.664], [1.48, 0.769, 11.511], [10.14, 4.775, 10.887], [1.808, 2.898, 5.648], [3.081, 8.616, 6.508], [2.156, 4.6, 17.217], [2.05, 8.997, 23.988], [9.282, 0.235, 20.252], [5.55, 8.995, 23.984], [6.752, 0.892, 17.997], [0.22, 6.365, 19.796], [2.299, 2.713, 19.787], [3.801, 2.598, 23.55], [2.074, 5.472, 20.223], [3.56, 1.234, 19.808], [10.15, 5.636, 17.979], [5.219, 8.507, 16.949], [3.803, 4.067, 22.159], [7.302, 4.066, 22.168], [5.685, 6.61, 17.85], [2.059, 6.554, 23.932], [7.566, 9.166, 18.987], [0.3, 4.07, 22.172], [7.3, 2.593, 23.555], [3.738, 10.281, 18.294], [5.585, 0.377, 20.285], [9.05, 6.553, 23.94], [3.113, 4.208, 18.851], [8.327, 4.67, 18.591], [7.621, 6.792, 18.541], [9.576, 8.02, 19.499], [1.58, 8.002, 19.81], [2.054, 3.746, 23.98], [7.304, 1.341, 21.968], [3.14, 8.818, 16.893], [3.808, 6.596, 21.974], [0.292, 1.344, 21.974], [8.947, 8.405, 17.246], [5.553, 5.185, 22.456], [0.298, 9.316, 22.174], [7.303, 6.594, 21.977], [9.003, 5.528, 15.189], [3.799, 9.315, 22.167], [9.048, 3.745, 23.988], [6.149, 2.695, 17.36], [0.609, 5.222, 16.163], [3.802, 7.847, 23.561], [0.41, 9.684, 19.502], [0.3, 7.849, 23.568], [9.05, 5.186, 22.464], [2.008, 0.032, 20.36], [5.551, 1.302, 23.92], [7.3, 7.846, 23.564], [3.799, 1.341, 21.968], [7.331, 3.045, 19.395], [7.302, 9.313, 22.17], [5.552, 6.551, 23.934], [5.729, 9.673, 18.477], [0.299, 2.598, 23.558], [3.028, 9.941, 15.3], [5.551, 10.429, 22.451], [0.302, 6.596, 21.982], [9.048, 8.997, 23.992], [2.049, 10.433, 22.457], [5.548, 3.744, 23.981], [3.484, 7.193, 19.966], [5.244, 8.01, 19.564], [6.768, 6.648, 15.789], [9.119, 5.228, 20.339], [2.048, 1.306, 23.925], [9.048, 10.433, 22.458], [7.546, 1.157, 19.867], [2.053, 5.186, 22.458], [3.268, 7.325, 15.433], [9.046, 1.303, 23.931], [1.335, 1.004, 15.807], [4.661, 5.49, 19.451], [4.497, 3.581, 14.37], [8.145, 2.915, 16.705], [3.148, 1.696, 14.538], [4.259, 2.349, 14.923], [4.511, 2.683, 18.575], [1.888, 5.442, 14.501], [0.444, 0.17, 16.488], [9.794, 3.096, 18.458], [2.899, 6.54, 14.226], [1.067, 9.846, 17.6], [3.371, 7.046, 17.972], [9.858, 1.024, 17.08], [10.282, 9.721, 15.559], [6.406, 4.716, 17.581], [2.502, 0.68, 15.21], [7.454, 6.598, 13.367], [9.786, 8.345, 15.994], [7.951, 6.573, 14.872], [5.128, 1.939, 15.871], [9.617, 2.548, 17.043], [4.222, 9.094, 12.347], [8.369, 8.075, 18.656], [10.469, 3.308, 16.027], [8.778, 7.963, 14.834]]}, "structure_after_r2SCAN": {"cell_angstrom": [10.5, 10.5, 29.0], "elements": "O Si O Si O O Si Si O Si O Si O O O O Si O O O O Si Si O O O Si O O O O O Si O O O O Si O O O O Si O O Si Si Si O O O Si O O Si O O O O O O Si Si O O O O O Si Si Si Si O O O O O Hf O Hf O Hf O O O O Hf O O O Hf O O O Hf Hf O O O O O Hf O O O Hf O O O O O Hf Hf Hf Hf Hf Hf O O Hf O O O O Hf Hf O Hf O O Hf O Hf O O O O Hf Hf Hf O O O O O O O B O O B O P O O O O O B O P P O P O B O O", "tags": "110001111000001110101000011001101010100010010100000011001001111111111100121211121111221212211211111221221222122112122122212212122222111122121211111111111111111111111111", "positions_angstrom": [[1.792, 10.067, 12.545], [6.809, 1.124, 10.4], [5.775, 4.204, 5.269], [0.482, 7.724, 5.912], [7.397, 4.171, 7.279], [2.753, 3.646, 9.645], [4.969, 9.597, 10.996], [2.642, 8.726, 12.236], [6.295, 4.454, 12.769], [7.151, 4.893, 5.832], [1.87, 5.605, 8.148], [2.647, 4.184, 8.158], [4.549, 8.046, 6.17], [10.038, 4.964, 7.144], [6.733, 2.38, 9.345], [6.597, 5.875, 10.758], [6.267, 6.961, 9.611], [0.224, 9.252, 5.368], [7.725, 7.637, 9.33], [6.677, 8.81, 7.283], [5.727, 0.481, 11.428], [1.114, 0.074, 5.82], [10.056, 5.0, 5.512], [2.691, 8.866, 8.073], [0.391, 0.531, 7.189], [1.102, 4.484, 11.55], [2.459, 3.608, 11.223], [0.072, 7.45, 7.488], [1.223, 1.496, 5.039], [10.235, 5.853, 9.682], [-0.004, 1.335, 11.901], [8.544, 4.627, 5.008], [2.578, 9.458, 9.553], [0.797, 4.043, 5.032], [2.406, 2.049, 11.629], [3.434, 2.932, 5.323], [6.974, 10.29, 9.489], [5.918, 7.465, 6.801], [4.088, 4.281, 7.422], [10.306, 6.548, 5.03], [2.224, 7.504, 13.204], [8.363, 1.619, 7.374], [0.286, 5.98, 8.168], [9.632, 3.377, 10.303], [2.669, 10.062, 5.874], [7.354, 5.529, 12.172], [9.507, 0.617, 7.996], [7.537, 9.067, 8.629], [5.611, 6.534, 8.093], [2.092, 7.518, 5.86], [8.942, 9.605, 8.101], [4.738, 3.371, 6.226], [7.988, 1.56, 11.407], [9.706, 1.049, 9.496], [7.131, 2.637, 7.763], [1.788, 3.089, 7.286], [8.922, 5.203, 11.903], [5.706, 2.26, 6.996], [6.842, 6.506, 5.864], [4.224, 6.059, 13.584], [1.518, 0.112, 9.994], [9.448, 1.87, 10.822], [4.718, 4.542, 13.158], [5.484, 8.179, 10.344], [3.774, 4.211, 11.908], [3.997, 10.169, 9.841], [0.458, 7.371, 16.079], [2.357, 8.279, 10.679], [1.45, 0.76, 11.507], [10.13, 4.781, 10.896], [1.808, 2.898, 5.648], [3.081, 8.616, 6.508], [2.194, 4.637, 17.268], [2.116, 9.0, 24.057], [9.354, 0.245, 20.324], [5.616, 8.998, 24.052], [6.79, 0.917, 18.071], [0.278, 6.392, 19.868], [2.333, 2.703, 19.853], [3.867, 2.601, 23.619], [2.126, 5.479, 20.282], [3.623, 1.248, 19.878], [10.194, 5.658, 18.044], [5.291, 8.541, 17.005], [3.869, 4.07, 22.228], [7.369, 4.069, 22.237], [5.738, 6.628, 17.903], [2.125, 6.557, 24.001], [7.629, 9.206, 19.07], [0.366, 4.073, 22.24], [7.366, 2.596, 23.623], [3.804, 10.33, 18.331], [5.643, 0.381, 20.356], [9.116, 6.556, 24.008], [3.127, 4.204, 18.916], [8.382, 4.693, 18.681], [7.668, 6.825, 18.608], [9.633, 8.037, 19.559], [1.63, 8.019, 19.929], [2.12, 3.749, 24.048], [7.37, 1.344, 22.037], [3.222, 8.867, 16.928], [3.875, 6.598, 22.042], [0.359, 1.347, 22.042], [8.983, 8.427, 17.307], [5.619, 5.188, 22.525], [0.364, 9.319, 22.243], [7.369, 6.597, 22.046], [9.015, 5.543, 15.216], [3.865, 9.318, 22.236], [9.114, 3.748, 24.056], [6.192, 2.72, 17.442], [0.633, 5.236, 16.229], [3.868, 7.85, 23.629], [0.477, 9.7, 19.578], [0.366, 7.852, 23.636], [9.116, 5.189, 22.532], [2.091, 0.03, 20.424], [5.618, 1.305, 23.989], [7.367, 7.849, 23.633], [3.865, 1.344, 22.037], [7.397, 3.05, 19.469], [7.369, 9.316, 22.238], [5.618, 6.554, 24.002], [5.789, 9.69, 18.547], [0.365, 2.601, 23.627], [3.061, 9.977, 15.316], [5.618, 10.432, 22.52], [0.369, 6.599, 22.051], [9.114, 9.0, 24.061], [2.115, 10.436, 22.525], [5.614, 3.746, 24.049], [3.537, 7.212, 20.025], [5.302, 8.015, 19.608], [6.784, 6.656, 15.827], [9.182, 5.25, 20.41], [2.115, 1.309, 23.993], [9.115, 10.436, 22.526], [7.617, 1.159, 19.931], [2.12, 5.189, 22.526], [3.325, 7.351, 15.466], [9.113, 1.306, 24.0], [1.381, 1.028, 15.893], [4.671, 5.52, 19.457], [4.51, 3.652, 14.439], [8.177, 2.892, 16.752], [3.166, 1.75, 14.59], [4.262, 2.422, 14.997], [4.575, 2.724, 18.684], [1.912, 5.475, 14.558], [0.489, 0.181, 16.563], [9.835, 3.112, 18.507], [2.912, 6.576, 14.266], [1.115, 9.855, 17.666], [3.378, 7.139, 18.032], [9.908, 1.035, 17.16], [10.316, 9.744, 15.621], [6.474, 4.738, 17.665], [2.535, 0.72, 15.262], [7.47, 6.618, 13.406], [9.806, 8.371, 16.048], [7.969, 6.594, 14.914], [5.112, 2.026, 15.967], [9.649, 2.556, 17.096], [4.211, 9.093, 12.342], [8.419, 8.106, 18.732], [10.495, 3.321, 16.078], [8.778, 7.994, 14.893]]}, "run_times": ["melt and quench of 2 cells with the learned potential PET-MAD, 64 runs (168 atoms): 2,124 to 6,098 s each on 4 vCPUs (AMD EPYC, Intel Xeon).", "r²SCAN relaxation, 128 runs (168 atoms): 118 to 1,279 s each on 16 vCPUs (AMD EPYC, Intel Xeon).", "HSE06 single point, 4 runs (168 atoms): 417 to 1,063 s each on 16 vCPUs (AMD EPYC, Intel Xeon)."]}